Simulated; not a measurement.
{"formula": "CoNi14Ru", "space_group": "Amm2", "property": "plasma frequency and Fermi velocity", "method": {"name": "r²SCAN", "program": "The DFT code and BoltzTraP2 26.3.1", "known_error": "In our tests on 28 metals, its plasma frequencies missed the measured ones by 13% in the median and were mostly too high, most of all in the magnets Fe and FeSn, at 1.7 and 2.6 times the measured."}, "notes": ["BoltzTraP2 interpolated the bands from 3645 irreducible k-points. The sums over the Fermi surface are at 300 K, without spin–orbit coupling. The plasma frequency is Drude's, unscreened. All electrons are taken to have one mean free path λ, which isn't calculated. Correlations that make electrons heavier are left out.", "These are the figures of the magnetic order that is given, and can change much with that order.", "The remaining notes are on the crystal's structure and ground state.", "r²SCAN puts the magnetic metals Cr, Fe and Co too low in energy beside many of their compounds, so one that has been made can seem unstable, most of all where that element is among its competing phases.", "r²SCAN can give a metal moments that are too large, or that the real one lacks, and can choose the wrong order."], "caution": "The crystal's structure or ground state is in some doubt; see the notes after the results.", "values": {"plasma_frequency_eV": 4.45, "rms_fermi_velocity_1e5_m_per_s": 2.81, "resistivity_times_mean_free_path_1e-16_ohm_m2": 8.88, "lowest_plasma_frequency_eV": 3.99, "highest_plasma_frequency_eV": 4.7, "resistivity_times_mean_free_path_along_best_axis_1e-16_ohm_m2": 7.63, "resistivity_times_mean_free_path_along_worst_axis_1e-16_ohm_m2": 12.1, "spin_polarisation_of_current_percent": 36}, "structure": {"cell": {"a": 8.11, "b": 4.957, "c": 8.61}, "sites": [["Co", "2a", 0, 0, 0], ["Ni", "2b", 0.5, 0, 0.1684], ["Ni", "2b", 0.5, 0, 0.6694], ["Ni", "4c", 0.2489, 0, 0.836], ["Ni", "4c", 0.2531, 0, 0.3345], ["Ni", "4d", 0, 0.2485, 0.2491], ["Ni", "4e", 0.5, 0.2495, 0.9179], ["Ni", "8f", 0.2522, 0.2476, 0.0857], ["Ru", "2a", 0, 0, 0.4995]], "relaxed_in": "r²SCAN", "starting_structure": "a calculated one from the Alexandria database"}, "ground_state": {"method": "r²SCAN", "program": "dft", "energy_above_hull_meV_per_atom": 48, "magnetic_order": "ferromagnetic"}, "notes_on_the_results": {"notes": ["The plasma frequency is 4.70 eV along b, 4.63 along c and 3.99 along a, with a root mean square of 4.45.", "The resistivity times λ is 7.63 × 10⁻¹⁶ Ω m² along b, 8.04 along c and 12.1 along a, with a harmonic mean of 8.88.", "The mean plasma frequency is 3.66 eV for the majority spin and 2.52 eV for the minority spin, which add in squares. In these sums the two spins have 0.16 and 0.88 states per eV and atom, with root-mean-square velocities of 5.95 and 1.73 × 10⁵ m/s. With one relaxation time, the current's spin polarisation is 36%, in favour of the majority spin.", "The remaining notes are on the crystal's structure and ground state.", "The ground state leaves out spin–orbit coupling, which is strong on Ru, and can change or remove the moments, and with them the order and any gap."]}, "run_times": {"this_property": ["r²SCAN single point with band energies, 34 runs (16 atoms, 1,296 k-points, spin-polarised): from 1.9 min to 9.7 min (both of those: bands at 243 k-points) on 16 vCPUs, summing to 1.9 h.", "BoltzTraP2, band interpolation and Boltzmann transport, 4 runs (16 atoms, 35 bands): from 15 s (90 irreducible k-points) to 37 s (1,379 irreducible k-points) on 4 vCPUs (AMD EPYC), summing to 94 s.", "BoltzTraP2, band interpolation and Boltzmann transport (16 atoms, 35 bands, 3,645 irreducible k-points): 78 s on 32 vCPUs (Intel Xeon).", "Together these used 32 vCPU-hours."]}}